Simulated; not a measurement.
{"formula": "Ba4CaCu2Fe4F28", "space_group": "C2", "property": "magnetic ground state among collinear orders", "method": {"name": "r²SCAN+U (U = 2.5 eV on Fe)", "program": "dft", "known_error": "On oxides and halides with a U in our tests, it told rightly whether a magnet has a net moment or is an antiferromagnet in 158 of 184, missed measured ordered moments by 0.3 μB on average, and gave an order to 10 of 11 that really have none. Its competing phases and elements may have used any of our builds. Put on one zero, their energies agreed within 0.13 meV per atom in nine of ten, but about one magnetic run in fifty ended in another state."}, "notes": ["The moments are spins alone, and a site's is that within a sphere whose radius is about 0.4 of its atom's shortest bond.", "A label such as Fe1 counts that element's sites, in the structure's order.", "In our tests on five chlorides and bromides, the gap in r²SCAN with a U was up to 1.5 eV too narrow. We have tested no fluoride, whose gap may be several eV too narrow."], "caution": "Some of these results are doubtful; see the notes after them.", "structure": {"cell": {"a": 13.804, "b": 5.347, "c": 14.753, "beta": 91.68}, "sites": [["Ba", "4c", 0.1942, 0, 0.3797], ["Ba", "4c", 0.1924, 0.0808, 0.8615], ["Ca", "2a", 0, 0.6115, 0], ["Cu", "4c", -0.0058, 0.5308, 0.7496], ["Fe", "4c", 0.1118, 0.0219, 0.6214], ["Fe", "4c", 0.1183, 0.0485, 0.1222], ["F", "4c", 0.017, 0.0639, 0.4084], ["F", "4c", 0.013, 0.9711, 0.9099], ["F", "4c", 0.0503, 0.4798, 0.8631], ["F", "4c", 0.0643, 0.5729, 0.3573], ["F", "4c", 0.0711, 0.8178, 0.7325], ["F", "4c", 0.0853, 0.2421, 0.2286], ["F", "4c", 0.1249, 0.3293, 0.0419], ["F", "4c", 0.1484, 0.7495, 0.5511], ["F", "4c", 0.1029, 0.316, 0.7078], ["F", "4c", 0.1175, 0.7443, 0.1977], ["F", "4c", 0.1586, 0.8261, 0.0251], ["F", "4c", 0.1714, 0.2332, 0.5361], ["F", "4c", 0.237, 0.9964, 0.6887], ["F", "4c", 0.2505, 0.0834, 0.1613]], "relaxed_in": "r²SCAN+U (U = 2.5 eV on Fe)", "starting_structure": "a calculated one from the Materials Project"}, "values": {"magnetic_order": "antiferromagnetic", "kind_of_order_is_decided_in_this_method": true, "net_moment_μB_per_formula_unit": 0.0, "site_moments_μB": {"Cu": [0.03, -0.03], "Fe1": [3.93, -3.93], "Fe2": [4.03, -4.03], "F1": [0.13, -0.13], "F2": [0.09, -0.09], "F4": [0.07, -0.07], "F5": [0.08, -0.08], "F7": [0.1, -0.1], "F8": [0.13, -0.13], "F9": [0.04, -0.04], "F11": [0.09, -0.09], "F12": [0.11, -0.11], "F13": [0.06, -0.06], "F14": [0.1, -0.1]}, "list_of_orders": [{"order": "the ground state's order (spins opposed in all of the Fe1–Fe1 pairs at 4.64 Å, all of the Fe2–Fe2 pairs at 4.80 Å, all of the Fe1–Fe2 pairs at 5.02 Å and half of the Fe2–Fe2 pairs at 5.81 Å)", "energy_meV_per_magnetic_atom": -15.9}, {"order": "spins opposed in all of the Fe1–Fe1 pairs at 4.64 Å, all of the Fe2–Fe2 pairs at 4.80 Å, none of the Fe1–Fe2 pairs at 5.02 Å and none of the Fe2–Fe2 pairs at 5.81 Å", "energy_meV_per_magnetic_atom": -0.6}, {"order": "spins opposed in none of the Fe1–Fe1 pairs at 4.64 Å, all of the Fe2–Fe2 pairs at 4.80 Å, none of the Fe1–Fe2 pairs at 5.02 Å and none of the Fe2–Fe2 pairs at 5.81 Å", "energy_meV_per_magnetic_atom": -0.4}, {"order": "parallel spins", "energy_meV_per_magnetic_atom": 0}]}, "ground_state": {"method": "r²SCAN+U", "program": "dft", "energy_above_hull_meV_per_atom": 46}, "notes_on_the_results": {"notes": ["By their coarse meshes of k-points, the list's energies can be several meV off.", "The crystal's relaxation moved far from the starting structure.", "Spins are opposed in all of the Fe1–Fe1 pairs at 4.66 Å and in all of the Fe2–Fe2 pairs at 4.79 Å. The spins form (110) layers 1.1 to 3.8 Å apart, two up and two down.", "This is the lowest state found from 21 collinear starts. The list's distances and energies, per Fe, are from rougher runs with fewer k-points, on the structure relaxed from parallel spins. With the two compared states relaxed and with the full k-points, this state lies 21 meV per Fe below parallel spins. The list leaves out further states, from −0.4 up."]}}